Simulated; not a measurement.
{"material": "amorphous La₀.₆Zr₀.₄O₁.₇ on GaN", "family": "amorphous insulators on GaN and silicon carbide", "design": {"channel": "GaN", "host": "La", "guest": "Zr", "share": 0.4, "nitrogen": 0}, "what": "one periodic stack of amorphous La₀.₆Zr₀.₄O₁.₇ and GaN(0001), with two interfaces", "formula": "Ga120La22Zr15H18N120O72", "method": "Quenched from the melt with the learned potential PET-MAD, and partly relaxed in r²SCAN with the channel's inner planes held. The barriers use this stack's line-up, HSE06 edges for the channel, and dielectric-dependent PBE0 edges for the vibrating glass. The channel is two mirrored halves, whose backs are capped with hydrogen and face each other across a gap.", "check_against_measurements": {"summary": "Barriers for holes were compared with 18 photoemission values from three groups, mostly of simple oxides on GaN. A change of insulator within one group's values was 0.63 eV off, against 1.03 eV for predicting no change, but among the metal oxides alone it was hardly better than predicting no change. Barriers for electrons failed the same check (1.6 eV off, no better than no change), and oxynitrides, the interface's own dipole and the other properties are unchecked.", "properties": {"barrier for holes": {"bar": "missed, with an error in a change of 0.63 eV, where 0.5 was allowed and predicting no change gives 1.03", "least_change_taken_as_resolved": "0.65 eV"}}, "failed": {"barrier for electrons": "an error in a change of 1.63 eV, against a bar of 0.50 and 1.60 for predicting no change"}}, "known_limit": "Against 12 measured cases on GaN and SiC, ten of this method's conduction edges were within about 0.8 eV, as often high as low. MgO's was about 3 eV too low, and that of an oxide of Al and Ti 1.5 eV too high. So a change in the barrier for electrons between insulators was no better than predicting none.", "caveats": ["By our own rule, a cell is partly crystallised if its cations' strongest Bragg peak is over half a perfect crystal's. Glassy ones have 0.15 to 0.4 of it, and some lie between.", "The hybrid's gaps of these glasses can miss those of real films by about 2 eV either way. Silica's is 9.9 eV against a measured 8.9 (Afanas'ev and Stesmans, 2000), and MgO's barriers on GaN are 2.3 eV for holes and 0.1 for electrons, against a measured 1.2 and 2.8 (Supardan and colleagues, 2019)."], "against_photoemission": "This very pair wasn't compared. In the check's La₂O₃ on GaN, the barrier for holes is 0.97 eV below one group's measured value. This design may miss by another amount.", "quench_ps": 13.8, "partly_crystallised": false, "strongest_bragg_peak_of_the_cations": 0.382, "barriers_ev": {"electrons": 1.619, "holes": 0.775}, "r2scan_gap_at_one_k_point_ev": 2.152, "largest_force_left_ev_angstrom": 0.057, "structure_from_learned_potential": {"lattice_angstrom": [[9.567, 5.524, 0.0], [-9.567, 5.524, 0.0], [0.0, 0.0, 46.41]], "sites_fractional": [["Ga", 0.003, 0.5023, 0.6046], ["Ga", 0.1723, 0.8375, 0.5962], ["Ga", 0.0061, 0.0035, 0.6079], ["Ga", 0.1696, 0.3444, 0.6077], ["Ga", 0.3378, 0.6696, 0.6034], ["Ga", 0.3378, 0.1751, 0.6051], ["Ga", 0.5032, 0.5076, 0.6059], ["Ga", 0.6736, 0.8359, 0.5945], ["Ga", 0.5096, 0.0016, 0.6066], ["Ga", 0.6699, 0.3367, 0.6056], ["Ga", 0.8379, 0.6653, 0.604], ["Ga", 0.837, 0.1684, 0.6061], ["N", 0.1706, 0.6693, 0.5898], ["N", 0.3416, 0.0055, 0.5917], ["N", 0.1678, 0.1729, 0.5926], ["N", 0.3368, 0.5031, 0.5908], ["N", 0.5051, 0.836, 0.5897], ["N", 0.505, 0.341, 0.5913], ["N", 0.6729, 0.6682, 0.5895], ["N", 0.8416, 0.0036, 0.5909], ["N", 0.6698, 0.1693, 0.5915], ["N", 0.8368, 0.4998, 0.5902], ["N", 0.0035, 0.8367, 0.5909], ["N", 0.0026, 0.3354, 0.5911], ["Ga", 0.1663, 0.6646, 0.5474], ["Ga", 0.3369, 0.0035, 0.5482], ["Ga", 0.1668, 0.1684, 0.5499], ["Ga", 0.3333, 0.4988, 0.5489], ["Ga", 0.4984, 0.8339, 0.5473], ["Ga", 0.5013, 0.3347, 0.5492], ["Ga", 0.6666, 0.6638, 0.5473], ["Ga", 0.8375, 0.0039, 0.5479], ["Ga", 0.6676, 0.1677, 0.5494], ["Ga", 0.8335, 0.4988, 0.5486], ["Ga", 0.9983, 0.8341, 0.548], ["Ga", 0.001, 0.3335, 0.5492], ["N", 0.0, 0.5, 0.5348], ["N", 0.1667, 0.8333, 0.5348], ["N", 0.0, 0.0, 0.5348], ["N", 0.1667, 0.3333, 0.5348], ["N", 0.3333, 0.6667, 0.5348], ["N", 0.3333, 0.1667, 0.5348], ["N", 0.5, 0.5, 0.5348], ["N", 0.6667, 0.8333, 0.5348], ["N", 0.5, 0.0, 0.5348], ["N", 0.6667, 0.3333, 0.5348], ["N", 0.8333, 0.6667, 0.5348], ["N", 0.8333, 0.1667, 0.5348], ["Ga", 0.0, 0.5, 0.4926], ["Ga", 0.1667, 0.8333, 0.4926], ["Ga", 0.0, 0.0, 0.4926], ["Ga", 0.1667, 0.3333, 0.4926], ["Ga", 0.3333, 0.6667, 0.4926], ["Ga", 0.3333, 0.1667, 0.4926], ["Ga", 0.5, 0.5, 0.4926], ["Ga", 0.6667, 0.8333, 0.4926], ["Ga", 0.5, 0.0, 0.4926], ["Ga", 0.6667, 0.3333, 0.4926], ["Ga", 0.8333, 0.6667, 0.4926], ["Ga", 0.8333, 0.1667, 0.4926], ["N", 0.1667, 0.6667, 0.4788], ["N", 0.3333, 1.0, 0.4788], ["N", 0.1667, 0.1667, 0.4788], ["N", 0.3333, 0.5, 0.4788], ["N", 0.5, 0.8333, 0.4788], ["N", 0.5, 0.3333, 0.4788], ["N", 0.6667, 0.6667, 0.4788], ["N", 0.8333, 1.0, 0.4788], ["N", 0.6667, 0.1667, 0.4788], ["N", 0.8333, 0.5, 0.4788], ["N", 0.0, 0.8333, 0.4788], ["N", 1.0, 0.3333, 0.4788], ["Ga", 0.1667, 0.6667, 0.4367], ["Ga", 0.3333, 1.0, 0.4367], ["Ga", 0.1667, 0.1667, 0.4367], ["Ga", 0.3333, 0.5, 0.4367], ["Ga", 0.5, 0.8333, 0.4367], ["Ga", 0.5, 0.3333, 0.4367], ["Ga", 0.6667, 0.6667, 0.4367], ["Ga", 0.8333, 1.0, 0.4367], ["Ga", 0.6667, 0.1667, 0.4367], ["Ga", 0.8333, 0.5, 0.4367], ["Ga", 0.0, 0.8333, 0.4367], ["Ga", 1.0, 0.3333, 0.4367], ["N", 0.0, 0.5, 0.4229], ["N", 0.1667, 0.8333, 0.4229], ["N", 0.0, 0.0, 0.4229], ["N", 0.1667, 0.3333, 0.4229], ["N", 0.3333, 0.6667, 0.4229], ["N", 0.3333, 0.1667, 0.4229], ["N", 0.5, 0.5, 0.4229], ["N", 0.6667, 0.8333, 0.4229], ["N", 0.5, 0.0, 0.4229], ["N", 0.6667, 0.3333, 0.4229], ["N", 0.8333, 0.6667, 0.4229], ["N", 0.8333, 0.1667, 0.4229], ["Ga", 0.0, 0.5, 0.3807], ["Ga", 0.1667, 0.8333, 0.3807], ["Ga", 0.0, 0.0, 0.3807], ["Ga", 0.1667, 0.3333, 0.3807], ["Ga", 0.3333, 0.6667, 0.3807], ["Ga", 0.3333, 0.1667, 0.3807], ["Ga", 0.5, 0.5, 0.3807], ["Ga", 0.6667, 0.8333, 0.3807], ["Ga", 0.5, 0.0, 0.3807], ["Ga", 0.6667, 0.3333, 0.3807], ["Ga", 0.8333, 0.6667, 0.3807], ["Ga", 0.8333, 0.1667, 0.3807], ["N", 0.1667, 0.6667, 0.3669], ["N", 0.3333, 1.0, 0.3669], ["N", 0.1667, 0.1667, 0.3669], ["N", 0.3333, 0.5, 0.3669], ["N", 0.5, 0.8333, 0.3669], ["N", 0.5, 0.3333, 0.3669], ["N", 0.6667, 0.6667, 0.3669], ["N", 0.8333, 1.0, 0.3669], ["N", 0.6667, 0.1667, 0.3669], ["N", 0.8333, 0.5, 0.3669], ["N", 0.0, 0.8333, 0.3669], ["N", 1.0, 0.3333, 0.3669], ["H", 0.3333, 1.0, 0.3449], ["H", 0.1667, 0.1667, 0.3449], ["H", 0.3333, 0.5, 0.3449], ["H", 0.5, 0.8333, 0.3449], ["H", 0.6667, 0.6667, 0.3449], ["H", 0.6667, 0.1667, 0.3449], ["H", 0.8333, 0.5, 0.3449], ["H", 0.0, 0.8333, 0.3449], ["H", 1.0, 0.3333, 0.3449], ["Ga", 0.9954, 0.4968, 0.9998], ["Ga", 0.1659, 0.8321, 0.9993], ["Ga", 0.9961, 0.996, 0.0005], ["Ga", 0.1652, 0.3297, 0.0012], ["Ga", 0.329, 0.6628, 0.9991], ["Ga", 0.3294, 0.1623, 0.9999], ["Ga", 0.5003, 0.4977, 0.0003], ["Ga", 0.6646, 0.8254, 0.0004], ["Ga", 0.5005, 0.9923, 0.0002], ["Ga", 0.6555, 0.3194, 0.9985], ["Ga", 0.8289, 0.6574, 0.001], ["Ga", 0.8311, 0.1611, 0.0019], ["N", 0.1625, 0.663, 0.0132], ["N", 0.3344, 0.997, 0.0131], ["N", 0.1633, 0.1629, 0.0141], ["N", 0.3309, 0.4972, 0.0136], ["N", 0.4966, 0.8249, 0.0137], ["N", 0.4953, 0.3287, 0.0135], ["N", 0.6654, 0.6618, 0.0146], ["N", 0.8302, 0.9948, 0.0145], ["N", 0.6643, 0.1601, 0.0141], ["N", 0.8258, 0.4878, 0.0134], ["N", 0.9977, 0.829, 0.0132], ["N", 0.9982, 0.3309, 0.0134], ["Ga", 0.1664, 0.6664, 0.0556], ["Ga", 0.3336, 0.9996, 0.0556], ["Ga", 0.1665, 0.1662, 0.0562], ["Ga", 0.3335, 0.5003, 0.0558], ["Ga", 0.4995, 0.8321, 0.0558], ["Ga", 0.4997, 0.3329, 0.0557], ["Ga", 0.6665, 0.6662, 0.0563], ["Ga", 0.833, 0.9991, 0.0563], ["Ga", 0.6662, 0.1663, 0.0561], ["Ga", 0.8321, 0.4978, 0.0556], ["Ga", 0.0, 0.8328, 0.0557], ["Ga", 0.0, 0.3335, 0.056], ["N", 0.0, 0.5, 0.0698], ["N", 0.1667, 0.8333, 0.0698], ["N", 0.0, 0.0, 0.0698], ["N", 0.1667, 0.3333, 0.0698], ["N", 0.3333, 0.6667, 0.0698], ["N", 0.3333, 0.1667, 0.0698], ["N", 0.5, 0.5, 0.0698], ["N", 0.6667, 0.8333, 0.0698], ["N", 0.5, 0.0, 0.0698], ["N", 0.6667, 0.3333, 0.0698], ["N", 0.8333, 0.6667, 0.0698], ["N", 0.8333, 0.1667, 0.0698], ["Ga", 0.0, 0.5, 0.1119], ["Ga", 0.1667, 0.8333, 0.1119], ["Ga", 0.0, 0.0, 0.1119], ["Ga", 0.1667, 0.3333, 0.1119], ["Ga", 0.3333, 0.6667, 0.1119], ["Ga", 0.3333, 0.1667, 0.1119], ["Ga", 0.5, 0.5, 0.1119], ["Ga", 0.6667, 0.8333, 0.1119], ["Ga", 0.5, 0.0, 0.1119], ["Ga", 0.6667, 0.3333, 0.1119], ["Ga", 0.8333, 0.6667, 0.1119], ["Ga", 0.8333, 0.1667, 0.1119], ["N", 0.1667, 0.6667, 0.1257], ["N", 0.3333, 1.0, 0.1257], ["N", 0.1667, 0.1667, 0.1257], ["N", 0.3333, 0.5, 0.1257], ["N", 0.5, 0.8333, 0.1257], ["N", 0.5, 0.3333, 0.1257], ["N", 0.6667, 0.6667, 0.1257], ["N", 0.8333, 1.0, 0.1257], ["N", 0.6667, 0.1667, 0.1257], ["N", 0.8333, 0.5, 0.1257], ["N", 0.0, 0.8333, 0.1257], ["N", 1.0, 0.3333, 0.1257], ["Ga", 0.1667, 0.6667, 0.1679], ["Ga", 0.3333, 1.0, 0.1679], ["Ga", 0.1667, 0.1667, 0.1679], ["Ga", 0.3333, 0.5, 0.1679], ["Ga", 0.5, 0.8333, 0.1679], ["Ga", 0.5, 0.3333, 0.1679], ["Ga", 0.6667, 0.6667, 0.1679], ["Ga", 0.8333, 1.0, 0.1679], ["Ga", 0.6667, 0.1667, 0.1679], ["Ga", 0.8333, 0.5, 0.1679], ["Ga", 0.0, 0.8333, 0.1679], ["Ga", 1.0, 0.3333, 0.1679], ["N", 0.0, 0.5, 0.1817], ["N", 0.1667, 0.8333, 0.1817], ["N", 0.0, 0.0, 0.1817], ["N", 0.1667, 0.3333, 0.1817], ["N", 0.3333, 0.6667, 0.1817], ["N", 0.3333, 0.1667, 0.1817], ["N", 0.5, 0.5, 0.1817], ["N", 0.6667, 0.8333, 0.1817], ["N", 0.5, 0.0, 0.1817], ["N", 0.6667, 0.3333, 0.1817], ["N", 0.8333, 0.6667, 0.1817], ["N", 0.8333, 0.1667, 0.1817], ["Ga", 0.0, 0.5, 0.2238], ["Ga", 0.1667, 0.8333, 0.2238], ["Ga", 0.0, 0.0, 0.2238], ["Ga", 0.1667, 0.3333, 0.2238], ["Ga", 0.3333, 0.6667, 0.2238], ["Ga", 0.3333, 0.1667, 0.2238], ["Ga", 0.5, 0.5, 0.2238], ["Ga", 0.6667, 0.8333, 0.2238], ["Ga", 0.5, 0.0, 0.2238], ["Ga", 0.6667, 0.3333, 0.2238], ["Ga", 0.8333, 0.6667, 0.2238], ["Ga", 0.8333, 0.1667, 0.2238], ["N", 0.1667, 0.6667, 0.2376], ["N", 0.3333, 1.0, 0.2376], ["N", 0.1667, 0.1667, 0.2376], ["N", 0.3333, 0.5, 0.2376], ["N", 0.5, 0.8333, 0.2376], ["N", 0.5, 0.3333, 0.2376], ["N", 0.6667, 0.6667, 0.2376], ["N", 0.8333, 1.0, 0.2376], ["N", 0.6667, 0.1667, 0.2376], ["N", 0.8333, 0.5, 0.2376], ["N", 0.0, 0.8333, 0.2376], ["N", 1.0, 0.3333, 0.2376], ["H", 0.3333, 1.0, 0.2596], ["H", 0.1667, 0.1667, 0.2596], ["H", 0.3333, 0.5, 0.2596], ["H", 0.5, 0.8333, 0.2596], ["H", 0.6667, 0.6667, 0.2596], ["H", 0.6667, 0.1667, 0.2596], ["H", 0.8333, 0.5, 0.2596], ["H", 0.0, 0.8333, 0.2596], ["H", 1.0, 0.3333, 0.2596], ["La", 0.9764, 0.8533, 0.8012], ["O", 0.0249, 0.5141, 0.6437], ["O", 0.3462, 0.1846, 0.644], ["Zr", 0.1593, 0.4145, 0.8721], ["O", 0.0243, 0.0675, 0.8235], ["La", 0.9545, 0.2096, 0.8003], ["O", 0.7824, 0.9093, 0.7841], ["O", 0.296, 0.8146, 0.9025], ["O", 0.0551, 0.4635, 0.7848], ["La", 0.2567, 0.6646, 0.8017], ["O", 0.7917, 0.4451, 0.8521], ["O", 0.2578, 0.0335, 0.8438], ["Zr", 0.153, 0.1442, 0.9345], ["O", 0.9138, 0.807, 0.8557], ["O", 0.6054, 0.5211, 0.7509], ["O", 0.7054, 0.1456, 0.8022], ["O", 0.4216, 0.9479, 0.7157], ["O", 0.7122, 0.9723, 0.8485], ["O", 0.5167, 0.3516, 0.6941], ["O", 0.2246, 0.2575, 0.7243], ["O", 0.4326, 0.8945, 0.8337], ["Zr", 0.6621, 0.5139, 0.6689], ["O", 0.5225, 0.9827, 0.6453], ["O", 0.1615, 0.329, 0.9596], ["La", 0.7427, 0.7536, 0.738], ["O", 0.8372, 0.1585, 0.9606], ["O", 0.8017, 0.5164, 0.701], ["O", 0.325, 0.3188, 0.9164], ["O", 0.4171, 0.5676, 0.8967], ["O", 0.5045, 0.181, 0.7533], ["La", 0.9911, 0.8035, 0.6776], ["Zr", 0.9842, 0.3239, 0.9357], ["La", 0.0094, 0.5858, 0.7334], ["O", 0.6819, 0.8329, 0.9608], ["La", 0.445, 0.0726, 0.8031], ["O", 0.1736, 0.8279, 0.9595], ["Zr", 0.346, 0.5021, 0.9378], ["O", 0.7234, 0.7158, 0.6887], ["O", 0.6761, 0.5656, 0.8964], ["La", 0.4291, 0.0757, 0.9297], ["O", 0.5362, 0.5613, 0.6441], ["La", 0.1431, 0.8194, 0.8659], ["O", 0.2684, 0.3198, 0.8573], ["La", 0.862, 0.467, 0.8035], ["O", 0.676, 0.2172, 0.7059], ["O", 0.4982, 0.7003, 0.8144], ["La", 0.19, 0.2031, 0.6743], ["O", 0.5209, 0.9792, 0.9604], ["La", 0.5647, 0.7937, 0.6694], ["O", 0.15, 0.4919, 0.9128], ["La", 0.9348, 0.0323, 0.8712], ["O", 0.7972, 0.4058, 0.7557], ["Zr", 0.6883, 0.9876, 0.9383], ["O", 0.9544, 0.2141, 0.7513], ["O", 0.5432, 0.2719, 0.8927], ["O", 0.5499, 0.517, 0.8465], ["O", 0.9748, 0.2878, 0.8525], ["La", 0.712, 0.2056, 0.8682], ["La", 0.4776, 0.7932, 0.8741], ["Zr", 0.7545, 0.6042, 0.8542], ["La", 0.6865, 0.0992, 0.7448], ["O", 0.6748, 0.3483, 0.6457], ["O", 0.451, 0.2809, 0.812], ["La", 0.4913, 0.5002, 0.7951], ["Zr", 0.6259, 0.3652, 0.7315], ["O", 0.2998, 0.1398, 0.9605], ["O", 0.9958, 0.0042, 0.9605], ["O", 0.3083, 0.646, 0.9586], ["O", 0.8349, 0.3043, 0.909], ["O", 0.1226, 0.6897, 0.6899], ["Zr", 0.6269, 0.9031, 0.8084], ["O", 0.2245, 0.7618, 0.7544], ["O", 0.0648, 0.7064, 0.8169], ["O", 0.9977, 0.6714, 0.9083], ["O", 0.0155, 0.9883, 0.6469], ["O", 0.8382, 0.6502, 0.6428], ["O", 0.9771, 0.8006, 0.738], ["O", 0.3764, 0.6636, 0.6975], ["Zr", 0.1961, 0.5706, 0.6714], ["O", 0.9925, 0.4912, 0.9584], ["Zr", 0.4664, 0.4055, 0.8835], ["O", 0.6217, 0.8687, 0.7223], ["La", 0.7518, 0.4502, 0.9292], ["O", 0.0383, 0.2134, 0.9077], ["O", 0.1814, 0.3809, 0.6473], ["Zr", 0.165, 0.3662, 0.7456], ["O", 0.2143, 0.3147, 0.7901], ["O", 0.3467, 0.6891, 0.6423], ["O", 0.5871, 0.0193, 0.9028], ["O", 0.2064, 0.0093, 0.692], ["La", 0.2468, 0.988, 0.7387], ["La", 0.8562, 0.3247, 0.6726], ["O", 0.8402, 0.1584, 0.6448], ["Zr", 0.4031, 0.7748, 0.7351], ["O", 0.7656, 0.915, 0.9067], ["La", 0.4626, 0.1088, 0.6757], ["O", 0.7697, 0.6197, 0.8082], ["O", 0.6153, 0.2766, 0.9597], ["O", 0.5017, 0.9016, 0.7737], ["O", 0.333, 0.5751, 0.7576], ["O", 0.817, 0.6332, 0.962], ["O", 0.232, 0.5933, 0.8526], ["La", 0.8777, 0.8041, 0.9301], ["O", 0.4942, 0.511, 0.9609], ["Zr", 0.2421, 0.1841, 0.8211], ["Zr", 0.1556, 0.6826, 0.9326], ["O", 0.2111, 0.0323, 0.7872], ["O", 0.0925, 0.4357, 0.708], ["O", 0.0995, 0.9933, 0.905]]}, "structure_after_r2scan": {"lattice_angstrom": [[9.567, 5.524, 0.0], [-9.567, 5.524, 0.0], [0.0, 0.0, 46.41]], "sites_fractional": [["Ga", 0.0014, 0.5024, 0.6049], ["Ga", 0.1713, 0.8375, 0.5971], ["Ga", 0.0073, 0.0076, 0.6082], ["Ga", 0.1679, 0.345, 0.6082], ["Ga", 0.3364, 0.6696, 0.6041], ["Ga", 0.3374, 0.176, 0.6049], ["Ga", 0.5019, 0.5078, 0.6059], ["Ga", 0.673, 0.8362, 0.5954], ["Ga", 0.5083, 0.0023, 0.6067], ["Ga", 0.669, 0.3385, 0.6061], ["Ga", 0.8377, 0.667, 0.6045], ["Ga", 0.8353, 0.1692, 0.6065], ["N", 0.1695, 0.6694, 0.5899], ["N", 0.3404, 0.0054, 0.5915], ["N", 0.1686, 0.1754, 0.5922], ["N", 0.3356, 0.5039, 0.5909], ["N", 0.5043, 0.8362, 0.5899], ["N", 0.5051, 0.3424, 0.5911], ["N", 0.6724, 0.6688, 0.5896], ["N", 0.8406, 0.0047, 0.5911], ["N", 0.6685, 0.1706, 0.5915], ["N", 0.8362, 0.5017, 0.5903], ["N", 0.0035, 0.8387, 0.5911], ["N", 0.0012, 0.3358, 0.5911], ["Ga", 0.1662, 0.6647, 0.5478], ["Ga", 0.3366, 0.0033, 0.5485], ["Ga", 0.1669, 0.1689, 0.5501], ["Ga", 0.333, 0.4989, 0.5492], ["Ga", 0.4985, 0.8339, 0.5478], ["Ga", 0.5015, 0.3351, 0.5493], ["Ga", 0.6667, 0.664, 0.5477], ["Ga", 0.8374, 0.004, 0.5484], ["Ga", 0.6675, 0.1681, 0.5497], ["Ga", 0.8334, 0.4991, 0.5489], ["Ga", 0.9984, 0.8343, 0.5485], ["Ga", 0.0008, 0.3335, 0.5495], ["N", 0.0, 0.5, 0.5348], ["N", 0.1667, 0.8333, 0.5348], ["N", 0.0, 0.0, 0.5348], ["N", 0.1667, 0.3333, 0.5348], ["N", 0.3333, 0.6667, 0.5348], ["N", 0.3333, 0.1667, 0.5348], ["N", 0.5, 0.5, 0.5348], ["N", 0.6667, 0.8333, 0.5348], ["N", 0.5, 0.0, 0.5348], ["N", 0.6667, 0.3333, 0.5348], ["N", 0.8333, 0.6667, 0.5348], ["N", 0.8333, 0.1667, 0.5348], ["Ga", 0.0, 0.5, 0.4926], ["Ga", 0.1667, 0.8333, 0.4926], ["Ga", 0.0, 0.0, 0.4926], ["Ga", 0.1667, 0.3333, 0.4926], ["Ga", 0.3333, 0.6667, 0.4926], ["Ga", 0.3333, 0.1667, 0.4926], ["Ga", 0.5, 0.5, 0.4926], ["Ga", 0.6667, 0.8333, 0.4926], ["Ga", 0.5, 0.0, 0.4926], ["Ga", 0.6667, 0.3333, 0.4926], ["Ga", 0.8333, 0.6667, 0.4926], ["Ga", 0.8333, 0.1667, 0.4926], ["N", 0.1667, 0.6667, 0.4788], ["N", 0.3333, 1.0, 0.4788], ["N", 0.1667, 0.1667, 0.4788], ["N", 0.3333, 0.5, 0.4788], ["N", 0.5, 0.8333, 0.4788], ["N", 0.5, 0.3333, 0.4788], ["N", 0.6667, 0.6667, 0.4788], ["N", 0.8333, 1.0, 0.4788], ["N", 0.6667, 0.1667, 0.4788], ["N", 0.8333, 0.5, 0.4788], ["N", 0.0, 0.8333, 0.4788], ["N", 1.0, 0.3333, 0.4788], ["Ga", 0.1667, 0.6667, 0.4367], ["Ga", 0.3333, 1.0, 0.4367], ["Ga", 0.1667, 0.1667, 0.4367], ["Ga", 0.3333, 0.5, 0.4367], ["Ga", 0.5, 0.8333, 0.4367], ["Ga", 0.5, 0.3333, 0.4367], ["Ga", 0.6667, 0.6667, 0.4367], ["Ga", 0.8333, 1.0, 0.4367], ["Ga", 0.6667, 0.1667, 0.4367], ["Ga", 0.8333, 0.5, 0.4367], ["Ga", 0.0, 0.8333, 0.4367], ["Ga", 1.0, 0.3333, 0.4367], ["N", 0.0, 0.5, 0.4229], ["N", 0.1667, 0.8333, 0.4229], ["N", 0.0, 0.0, 0.4229], ["N", 0.1667, 0.3333, 0.4229], ["N", 0.3333, 0.6667, 0.4229], ["N", 0.3333, 0.1667, 0.4229], ["N", 0.5, 0.5, 0.4229], ["N", 0.6667, 0.8333, 0.4229], ["N", 0.5, 0.0, 0.4229], ["N", 0.6667, 0.3333, 0.4229], ["N", 0.8333, 0.6667, 0.4229], ["N", 0.8333, 0.1667, 0.4229], ["Ga", 0.0, 0.5, 0.3807], ["Ga", 0.1667, 0.8333, 0.3807], ["Ga", 0.0, 0.0, 0.3807], ["Ga", 0.1667, 0.3333, 0.3807], ["Ga", 0.3333, 0.6667, 0.3807], ["Ga", 0.3333, 0.1667, 0.3807], ["Ga", 0.5, 0.5, 0.3807], ["Ga", 0.6667, 0.8333, 0.3807], ["Ga", 0.5, 0.0, 0.3807], ["Ga", 0.6667, 0.3333, 0.3807], ["Ga", 0.8333, 0.6667, 0.3807], ["Ga", 0.8333, 0.1667, 0.3807], ["N", 0.1667, 0.6667, 0.3669], ["N", 0.3333, 1.0, 0.3669], ["N", 0.1667, 0.1667, 0.3669], ["N", 0.3333, 0.5, 0.3669], ["N", 0.5, 0.8333, 0.3669], ["N", 0.5, 0.3333, 0.3669], ["N", 0.6667, 0.6667, 0.3669], ["N", 0.8333, 1.0, 0.3669], ["N", 0.6667, 0.1667, 0.3669], ["N", 0.8333, 0.5, 0.3669], ["N", 0.0, 0.8333, 0.3669], ["N", 1.0, 0.3333, 0.3669], ["H", 0.3333, 1.0, 0.3449], ["H", 0.1667, 0.1667, 0.3449], ["H", 0.3333, 0.5, 0.3449], ["H", 0.5, 0.8333, 0.3449], ["H", 0.6667, 0.6667, 0.3449], ["H", 0.6667, 0.1667, 0.3449], ["H", 0.8333, 0.5, 0.3449], ["H", 0.0, 0.8333, 0.3449], ["H", 1.0, 0.3333, 0.3449], ["Ga", 0.9945, 0.4973, 0.9996], ["Ga", 0.1649, 0.8321, 0.9993], ["Ga", 0.9955, 0.9963, 0.0003], ["Ga", 0.1646, 0.3302, 0.0011], ["Ga", 0.3279, 0.6631, 0.9991], ["Ga", 0.329, 0.1626, 0.9998], ["Ga", 0.4993, 0.4985, 0.0003], ["Ga", 0.6637, 0.8265, 0.0002], ["Ga", 0.4999, 0.9936, 1.0], ["Ga", 0.6554, 0.3209, 0.9984], ["Ga", 0.8279, 0.6579, 0.0006], ["Ga", 0.8304, 0.1614, 0.0018], ["N", 0.1617, 0.6631, 0.0134], ["N", 0.3337, 0.9973, 0.0132], ["N", 0.1628, 0.1632, 0.0141], ["N", 0.33, 0.4978, 0.0138], ["N", 0.4958, 0.8257, 0.0136], ["N", 0.4948, 0.3294, 0.0136], ["N", 0.6649, 0.663, 0.0145], ["N", 0.8297, 0.9953, 0.0145], ["N", 0.6639, 0.161, 0.0142], ["N", 0.8255, 0.489, 0.0134], ["N", 0.9968, 0.8292, 0.0133], ["N", 0.9976, 0.3313, 0.0135], ["Ga", 0.1662, 0.6663, 0.0555], ["Ga", 0.3336, 0.9997, 0.0555], ["Ga", 0.1664, 0.1663, 0.056], ["Ga", 0.3333, 0.5003, 0.0557], ["Ga", 0.4994, 0.8322, 0.0556], ["Ga", 0.4996, 0.333, 0.0555], ["Ga", 0.6665, 0.6664, 0.0561], ["Ga", 0.8329, 0.9991, 0.0562], ["Ga", 0.6661, 0.1663, 0.0559], ["Ga", 0.832, 0.498, 0.0555], ["Ga", 0.9997, 0.8328, 0.0555], ["Ga", 0.9999, 0.3336, 0.0559], ["N", 0.0, 0.5, 0.0698], ["N", 0.1667, 0.8333, 0.0698], ["N", 0.0, 0.0, 0.0698], ["N", 0.1667, 0.3333, 0.0698], ["N", 0.3333, 0.6667, 0.0698], ["N", 0.3333, 0.1667, 0.0698], ["N", 0.5, 0.5, 0.0698], ["N", 0.6667, 0.8333, 0.0698], ["N", 0.5, 0.0, 0.0698], ["N", 0.6667, 0.3333, 0.0698], ["N", 0.8333, 0.6667, 0.0698], ["N", 0.8333, 0.1667, 0.0698], ["Ga", 0.0, 0.5, 0.1119], ["Ga", 0.1667, 0.8333, 0.1119], ["Ga", 0.0, 0.0, 0.1119], ["Ga", 0.1667, 0.3333, 0.1119], ["Ga", 0.3333, 0.6667, 0.1119], ["Ga", 0.3333, 0.1667, 0.1119], ["Ga", 0.5, 0.5, 0.1119], ["Ga", 0.6667, 0.8333, 0.1119], ["Ga", 0.5, 0.0, 0.1119], ["Ga", 0.6667, 0.3333, 0.1119], ["Ga", 0.8333, 0.6667, 0.1119], ["Ga", 0.8333, 0.1667, 0.1119], ["N", 0.1667, 0.6667, 0.1257], ["N", 0.3333, 1.0, 0.1257], ["N", 0.1667, 0.1667, 0.1257], ["N", 0.3333, 0.5, 0.1257], ["N", 0.5, 0.8333, 0.1257], ["N", 0.5, 0.3333, 0.1257], ["N", 0.6667, 0.6667, 0.1257], ["N", 0.8333, 1.0, 0.1257], ["N", 0.6667, 0.1667, 0.1257], ["N", 0.8333, 0.5, 0.1257], ["N", 0.0, 0.8333, 0.1257], ["N", 1.0, 0.3333, 0.1257], ["Ga", 0.1667, 0.6667, 0.1679], ["Ga", 0.3333, 1.0, 0.1679], ["Ga", 0.1667, 0.1667, 0.1679], ["Ga", 0.3333, 0.5, 0.1679], ["Ga", 0.5, 0.8333, 0.1679], ["Ga", 0.5, 0.3333, 0.1679], ["Ga", 0.6667, 0.6667, 0.1679], ["Ga", 0.8333, 1.0, 0.1679], ["Ga", 0.6667, 0.1667, 0.1679], ["Ga", 0.8333, 0.5, 0.1679], ["Ga", 0.0, 0.8333, 0.1679], ["Ga", 1.0, 0.3333, 0.1679], ["N", 0.0, 0.5, 0.1817], ["N", 0.1667, 0.8333, 0.1817], ["N", 0.0, 0.0, 0.1817], ["N", 0.1667, 0.3333, 0.1817], ["N", 0.3333, 0.6667, 0.1817], ["N", 0.3333, 0.1667, 0.1817], ["N", 0.5, 0.5, 0.1817], ["N", 0.6667, 0.8333, 0.1817], ["N", 0.5, 0.0, 0.1817], ["N", 0.6667, 0.3333, 0.1817], ["N", 0.8333, 0.6667, 0.1817], ["N", 0.8333, 0.1667, 0.1817], ["Ga", 0.0, 0.5, 0.2238], ["Ga", 0.1667, 0.8333, 0.2238], ["Ga", 0.0, 0.0, 0.2238], ["Ga", 0.1667, 0.3333, 0.2238], ["Ga", 0.3333, 0.6667, 0.2238], ["Ga", 0.3333, 0.1667, 0.2238], ["Ga", 0.5, 0.5, 0.2238], ["Ga", 0.6667, 0.8333, 0.2238], ["Ga", 0.5, 0.0, 0.2238], ["Ga", 0.6667, 0.3333, 0.2238], ["Ga", 0.8333, 0.6667, 0.2238], ["Ga", 0.8333, 0.1667, 0.2238], ["N", 0.1667, 0.6667, 0.2376], ["N", 0.3333, 1.0, 0.2376], ["N", 0.1667, 0.1667, 0.2376], ["N", 0.3333, 0.5, 0.2376], ["N", 0.5, 0.8333, 0.2376], ["N", 0.5, 0.3333, 0.2376], ["N", 0.6667, 0.6667, 0.2376], ["N", 0.8333, 1.0, 0.2376], ["N", 0.6667, 0.1667, 0.2376], ["N", 0.8333, 0.5, 0.2376], ["N", 0.0, 0.8333, 0.2376], ["N", 1.0, 0.3333, 0.2376], ["H", 0.3333, 1.0, 0.2596], ["H", 0.1667, 0.1667, 0.2596], ["H", 0.3333, 0.5, 0.2596], ["H", 0.5, 0.8333, 0.2596], ["H", 0.6667, 0.6667, 0.2596], ["H", 0.6667, 0.1667, 0.2596], ["H", 0.8333, 0.5, 0.2596], ["H", 0.0, 0.8333, 0.2596], ["H", 1.0, 0.3333, 0.2596], ["La", 0.9711, 0.8585, 0.8017], ["O", 0.0175, 0.5156, 0.6438], ["O", 0.3519, 0.1879, 0.6433], ["Zr", 0.1566, 0.4206, 0.8721], ["O", 0.0169, 0.0714, 0.8233], ["La", 0.9442, 0.2104, 0.8009], ["O", 0.772, 0.9183, 0.7841], ["O", 0.2914, 0.8172, 0.9028], ["O", 0.0502, 0.4744, 0.7826], ["La", 0.2484, 0.6717, 0.8017], ["O", 0.7829, 0.4459, 0.8518], ["O", 0.2488, 0.0407, 0.8433], ["Zr", 0.1521, 0.1449, 0.9345], ["O", 0.9088, 0.8101, 0.8568], ["O", 0.5978, 0.5263, 0.7514], ["O", 0.6975, 0.157, 0.8036], ["O", 0.4156, 0.9524, 0.7157], ["O", 0.7136, 0.9846, 0.8482], ["O", 0.5069, 0.3562, 0.6935], ["O", 0.2211, 0.2766, 0.7254], ["O", 0.4327, 0.9098, 0.835], ["Zr", 0.6605, 0.5199, 0.6691], ["O", 0.5179, 0.9823, 0.6453], ["O", 0.1593, 0.3288, 0.96], ["La", 0.7352, 0.7601, 0.7384], ["O", 0.8366, 0.1583, 0.9611], ["O", 0.7914, 0.5203, 0.7018], ["O", 0.3251, 0.3196, 0.9168], ["O", 0.4087, 0.5661, 0.8966], ["O", 0.4957, 0.1869, 0.753], ["La", 0.9875, 0.8223, 0.678], ["Zr", 0.981, 0.3233, 0.9358], ["La", 0.9986, 0.5929, 0.7335], ["O", 0.6786, 0.8362, 0.9607], ["La", 0.4393, 0.0826, 0.8035], ["O", 0.1704, 0.826, 0.9599], ["Zr", 0.3421, 0.502, 0.9378], ["O", 0.7165, 0.7218, 0.6886], ["O", 0.6705, 0.5653, 0.8964], ["La", 0.4261, 0.076, 0.9287], ["O", 0.5301, 0.5599, 0.644], ["La", 0.1412, 0.8274, 0.8661], ["O", 0.2631, 0.3239, 0.8573], ["La", 0.8544, 0.4695, 0.8033], ["O", 0.6708, 0.2232, 0.7059], ["O", 0.4941, 0.7119, 0.8167], ["La", 0.2177, 0.2326, 0.6759], ["O", 0.5206, 0.9835, 0.9604], ["La", 0.5559, 0.7969, 0.6706], ["O", 0.1453, 0.4933, 0.9131], ["La", 0.9334, 0.0377, 0.8712], ["O", 0.786, 0.4078, 0.7559], ["Zr", 0.6868, 0.9907, 0.9378], ["O", 0.946, 0.2215, 0.7518], ["O", 0.5373, 0.2709, 0.8924], ["O", 0.5456, 0.5256, 0.8469], ["O", 0.9722, 0.294, 0.8525], ["La", 0.7063, 0.2038, 0.8674], ["La", 0.4713, 0.7937, 0.8734], ["Zr", 0.7495, 0.6071, 0.8542], ["La", 0.6799, 0.1071, 0.7453], ["O", 0.6752, 0.3553, 0.6459], ["O", 0.4427, 0.291, 0.8119], ["La", 0.4868, 0.5114, 0.7959], ["Zr", 0.6161, 0.3711, 0.7318], ["O", 0.2986, 0.1396, 0.9606], ["O", 0.9949, 0.0042, 0.9605], ["O", 0.304, 0.6447, 0.959], ["O", 0.8283, 0.2963, 0.9096], ["O", 0.116, 0.7026, 0.6888], ["Zr", 0.6196, 0.9126, 0.809], ["O", 0.2168, 0.768, 0.7543], ["O", 0.0599, 0.713, 0.8173], ["O", 0.9929, 0.6711, 0.9087], ["O", 0.0209, 0.0028, 0.6469], ["O", 0.8367, 0.6594, 0.6433], ["O", 0.9702, 0.8096, 0.7375], ["O", 0.3664, 0.6678, 0.6984], ["Zr", 0.1871, 0.5812, 0.6722], ["O", 0.9893, 0.4903, 0.9587], ["Zr", 0.4614, 0.4063, 0.8831], ["O", 0.6144, 0.8746, 0.7226], ["La", 0.749, 0.4496, 0.9282], ["O", 0.0395, 0.2164, 0.9079], ["O", 0.1755, 0.3826, 0.6473], ["Zr", 0.155, 0.3782, 0.7472], ["O", 0.2027, 0.3228, 0.7906], ["O", 0.3398, 0.6912, 0.6426], ["O", 0.582, 0.0176, 0.9026], ["O", 0.2065, 0.0247, 0.6924], ["La", 0.2397, 0.9933, 0.7391], ["La", 0.8528, 0.326, 0.6732], ["O", 0.831, 0.1585, 0.645], ["Zr", 0.3965, 0.7814, 0.7358], ["O", 0.7653, 0.9183, 0.9067], ["La", 0.461, 0.1104, 0.6761], ["O", 0.7638, 0.6242, 0.8083], ["O", 0.6168, 0.2813, 0.9599], ["O", 0.4929, 0.9094, 0.7744], ["O", 0.3305, 0.5868, 0.7589], ["O", 0.8138, 0.6334, 0.9618], ["O", 0.228, 0.6007, 0.8529], ["La", 0.8757, 0.8044, 0.9295], ["O", 0.4892, 0.5116, 0.9613], ["Zr", 0.2345, 0.1916, 0.8205], ["Zr", 0.1519, 0.6828, 0.9324], ["O", 0.204, 0.0407, 0.787], ["O", 0.0817, 0.4477, 0.7082], ["O", 0.1009, 0.9944, 0.9054]]}, "definitions": "The barrier for holes is the channel's valence edge less the insulator's, and that for electrons is the insulator's conduction edge less the channel's. By our own rule, the glass's valence edge passes over one filled level for every 20 anions, which in oxides usually puts it 0.2 to 0.7 eV under the highest, and with nitrogen can put it further. Its conduction edge passes over up to as many empty levels that are spread over fewer than ten atoms.", "run_times": ["r²SCAN and HSE06 on the channel's crystal (4 atoms): 11 s on 16 vCPUs (Intel Xeon).", "melt, quench and vibrations of the glass with PET-MAD, 6 runs (100 atoms): 2,197 to 2,716 s each on 4 vCPUs (AMD EPYC).", "r²SCAN relaxation of the glass in the DFT code, 6 runs (100 atoms): 167 to 1,066 s each on 16 vCPUs (AMD EPYC, Intel Xeon).", "levels of the glass in the DFT code, once with HSE06 and twice with dielectric-dependent PBE0, 6 runs (100 atoms): 274 to 711 s each on 16 vCPUs (AMD EPYC, Intel Xeon).", "melt and quench of the insulator on the channel with PET-MAD, 10 runs (277 atoms): 741 to 1,752 s each on 16 vCPUs (AMD EPYC, Intel Xeon).", "r²SCAN relaxation of the stack in the DFT code, 10 runs (367 atoms): 676 to 1,892 s each on 16 vCPUs (Intel Xeon)."]}